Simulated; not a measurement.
{"formula": "CsAuSe2S", "space_group": "C2/c", "property": "band gap", "method": {"name": "HSE06, without phonons or spin–orbit coupling, but for the values that name the coupling", "program": "dft", "known_error": "In our tests on 150 semiconductors to which it gave 1 to 4 eV, HSE06 missed the measured gap by 0.3 eV on average, and was up to about 1 eV too narrow in ionic ones."}, "notes": ["HSE06's band edges were sought on its k-mesh, at points where the ground state's bands lie at or near their edges, and where its own levels pointed to a narrower gap. So a place that symmetry doesn't fix is usually taken from those bands, and is only rough.", "The change that spin–orbit coupling makes to the gap is from HSE06 made self-consistent with it.", "Coordinates of k are in the reciprocal axes of the conventional cell."], "structure": {"cell": {"a": 6.369, "b": 13.63, "c": 7.556, "beta": 113.27}, "sites": [["Cs", "4e", 0, 0.1563, 0.25], ["Au", "4e", 0, 0.4265, 0.25], ["Se", "8f", 0.2219, 0.412, 0.0553], ["S", "4e", 0, 0.8114, 0.25]], "relaxed_in": "r²SCAN+rVV10", "starting_structure": "a calculated one, made by putting other elements into a structure from the Materials Project or the Crystallography Open Database and relaxing it with the learned potential PET-OMat"}, "values": {"band_gap_eV": 2.09, "gap_type": "indirect", "valence_top_at": "near k = (0.4, 1, −0.36)", "conduction_bottom_at": "zone-boundary point k = (0, 1, 0)", "least_direct_gap_eV": 2.33, "least_direct_gap_at": "near k = (0.43, 0.92, −0.34)", "band_gap_with_spin_orbit_eV": 2.06, "least_direct_gap_with_spin_orbit_eV": 2.26}, "ground_state": {"method": "r²SCAN+rVV10", "program": "dft", "energy_above_hull_meV_per_atom": 30, "band_gap_eV": 1.52, "band_gap_with_spin_orbit_eV": 1.5, "magnetic_order": "none"}, "run_times": {"this_property": ["HSE06 single point with band energies, 2 runs (10 atoms): 18 s (20 k-points, bands at 2 k-points) and 32 s (36 k-points, bands at 4 k-points) on 16 vCPUs (Intel Xeon).", "HSE06+SOC single point with band energies (10 atoms, 20 k-points, bands at 2 k-points): 2.2 min on 16 vCPUs (Intel Xeon).", "Together these used 49 vCPU-minutes."]}}